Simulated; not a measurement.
{"formula": "Dy2W3O12", "space_group": "C2/c", "property": "electric field gradients and quadrupole couplings", "method": {"name": "r²SCAN", "program": "our DFT code", "known_error": "In our tests on 74 crystals, 83 quadrupole couplings of various elements lay typically 10% from the measured ones, and within 25% four times in five, though small ones can be far off."}, "notes": ["The gradients are for atoms at rest. Vzz is the tensor's principal value of largest size. A coupling is the size of eQVzz/h, for the isotope's tabulated quadrupole moment Q (Stone, IAEA, INDC(NDS)-0833, 2021). A site's number counts its element's sites in the structure's order.", "Spin–orbit coupling is left out, which can move the gradients at and beside W. In our tests it moved some heavy elements' by next to nothing, and Bi's in Bi₂Se₃ by over half.", "We haven't compared a gradient at W1 and W2 with measurement, so the known error doesn't cover it.", "Any hyperfine field from the 4f moments of Dy is left out.", "The remaining notes are on the crystal's structure and ground state.", "Dy is calculated as trivalent, with its 4f electrons held in the core, so their moment and levels are left out. Its PAW file is pslibrary's, regenerated with an added f projector that was set by agreement with VASP.", "The gap in r²SCAN is usually too narrow, but the 4f levels that are left out, above all Pr's and Tb's, can really lie inside a wide gap, and make the real one narrower still.", "The ground state's values with spin–orbit coupling are our DFT code's without it, plus the changes that VASP finds in r²SCAN, since our DFT code can't add it with our PAW files that hold 4f electrons in the core."], "caution": "Some of these results are doubtful; see the notes after them.", "structure": {"cell": {"a": 7.581, "b": 11.285, "c": 11.287, "beta": 109.21}, "sites": [["Dy", "8f", 0.1658, 0.1232, 0.0922], ["W", "4e", 0, 0.8684, 0.25], ["W", "8f", 0.1467, 0.3913, 0.5534], ["O", "8f", 0.0527, 0.2817, 0.441], ["O", "8f", 0.0613, 0.4625, 0.9217], ["O", "8f", 0.1339, 0.048, 0.458], ["O", "8f", 0.1296, 0.2086, 0.8931], ["O", "8f", 0.1692, 0.0404, 0.7203], ["O", "8f", 0.2239, 0.3172, 0.7017]], "relaxed_in": "r²SCAN", "starting_structure": "a calculated one from the Materials Project"}, "values": {"sites": {"Dy": {"Vzz_1e21_V_per_m2": null}, "W1": {"Vzz_1e21_V_per_m2": -26.7, "asymmetry": 0.54}, "W2": {"Vzz_1e21_V_per_m2": 30.1, "asymmetry": 0.71}, "O1": {"Vzz_1e21_V_per_m2": 2.32, "asymmetry": 0.61, "Vzz_axis": "at 17° to its shortest bond (to W)", "isotope": "17O", "quadrupole_coupling_size_MHz": 1.43, "highest_NQR_line_MHz": 0.405}, "O2": {"Vzz_1e21_V_per_m2": 3.01, "asymmetry": 0.56, "Vzz_axis": "at 13° to its shortest bond (to W)", "isotope": "17O", "quadrupole_coupling_size_MHz": 1.86, "highest_NQR_line_MHz": 0.53}, "O3": {"Vzz_1e21_V_per_m2": 3.66, "asymmetry": 0.17, "Vzz_axis": "towards a neighbouring W", "isotope": "17O", "quadrupole_coupling_size_MHz": 2.27, "highest_NQR_line_MHz": 0.676}, "O4": {"Vzz_1e21_V_per_m2": -3.0, "asymmetry": 0.89, "Vzz_axis": "at 80° to its shortest bond (to W)", "isotope": "17O", "quadrupole_coupling_size_MHz": 1.86, "highest_NQR_line_MHz": 0.5}, "O5": {"Vzz_1e21_V_per_m2": 2.09, "asymmetry": 0.54, "Vzz_axis": "towards a neighbouring W", "isotope": "17O", "quadrupole_coupling_size_MHz": 1.29, "highest_NQR_line_MHz": 0.369}, "O6": {"Vzz_1e21_V_per_m2": -0.94, "asymmetry": 0.83, "Vzz_axis": "at 84° to its shortest bond (to W)", "isotope": "17O", "quadrupole_coupling_size_MHz": 0.58, "highest_NQR_line_MHz": 0.158}}}, "ground_state": {"method": "r²SCAN", "program": "our DFT code", "energy_above_hull_meV_per_atom": 0, "magnetic_order_without_4f_moments": "none"}, "notes_on_the_results": {"notes": ["In 10²¹ V/m², Vzz comes out as −3.79 (asymmetry 0.51) at Dy. That isn't given as a value, since the 4f electrons are frozen as a round shell, which leaves out their own gradient.", "By Löwdin's projections, O2's p orbital along the axis of Vzz holds 1.57 electrons, and the two across it 1.69 each on average; O3's p orbital along the axis of Vzz holds 1.56 electrons, and the two across it 1.69 each on average; O4's p orbital along the axis of Vzz holds 1.70 electrons, and the two across it 1.61 each on average. These counts move charge from anions to cations, so they compare only between sites with like neighbours, and to about 0.03 electron. In our tests an imbalance of under 0.2 electron followed the gradient poorly.", "Where the asymmetry is near 1, Vzz's sign and axis say little."]}, "run_times": {"this_property": ["Our DFT code, r²SCAN single point with electric field gradients (34 atoms, 96 k-points): 18 s on 16 vCPUs (AMD EPYC).", "Our DFT code, r²SCAN single point (34 atoms, 96 k-points): 30 s on 16 vCPUs (AMD EPYC).", "Together these used 13 vCPU-minutes."]}}